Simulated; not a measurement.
{"formula": "Pu2SeF4", "space_group": "R-3m", "property": "relaxed structure and formation energy", "method": {"name": "r²SCAN+U (U = 1 eV on Pu)", "program": "dft", "known_error": "On 18 oxides and halides of Np and Pu in our tests, each left out of the fit of its elements' energies, it missed measured formation enthalpies by 0.04 eV per atom on average, but, partly against estimated enthalpies, it put some halides 0.05 to 0.27 too low."}, "notes": ["A learned potential took the relaxation's first steps, and DFT finished it. No distortion of lower symmetry was looked for, except any that an order of spins or orbitals brings, so the crystal may be unstable against one.", "The values with spin–orbit coupling rest on a further run, with no atom moved and the spins started along c. All the others leave it out.", "The hull is built from a list of measured and predicted phases of these elements, in the same method. Most of those were relaxed by a learned potential and then loosely by DFT, which in a few left the potential's cell as it was.", "The energies of the metals with a U, and of O₂, F₂ and Cl₂, each have a shift that is fitted to measured formation enthalpies.", "The density takes Pu's mass number as 244.", "A label such as F1 counts that element's sites, in the structure's order.", "The formation energy is relative to Pu's fitted energy, trigonal Se and F₂'s fitted energy.", "Our list of phases has no other structure of this formula, so none was compared.", "The moments on plutonium are the spins alone, without the orbital moment, which opposes the spin and is usually as large or larger. The real moments on plutonium, and their order, may be quite different, or they may vanish. With five 5f electrons plutonium's real moment is about 1 μB at most, and with six it is zero, so a larger spin here doesn't mean a larger real moment.", "Plutonium has no stable isotope, so this crystal is radioactive.", "Its gap is called direct or indirect in the zone of the magnetic cell, which is twice as large as the crystal's primitive cell and folds its bands.", "The formation energy isn't corrected for spin–orbit coupling.", "In our tests on NpO₂ and PuO₂, the gap in r²SCAN+U was 0.9 to 1.4 eV too narrow (against the measured gaps in McCleskey et al., J. Appl. Phys. 113, 013515, 2013).", "With spin–orbit coupling a gap in r²SCAN+U is usually too narrow, so it needn't be nearer the real one than the gap without.", "r²SCAN+U can choose the wrong magnetic order, or give one to a crystal that really has none."], "caution": "Some of these results are doubtful; see the notes after them.", "structure": {"cell": {"a": 4.124, "c": 22.785}, "sites": [["Pu", "6c", 0, 0, 0.2432], ["Se", "3a", 0, 0, 0], ["F", "6c", 0, 0, 0.1392], ["F", "6c", 0, 0, 0.4324]], "relaxed_in": "r²SCAN+U (U = 1 eV on Pu)", "before_relaxation": {"source": "a calculated one from the Alexandria database", "space_group": "R-3m", "cell": {"a": 4.131, "c": 22.778}, "sites": [["Pu", "6c", 0, 0, 0.2447], ["Se", "3a", 0, 0, 0], ["F", "6c", 0, 0, 0.1396], ["F", "6c", 0, 0, 0.4298]]}}, "values": {"formation_energy_eV_per_atom": -3.693, "energy_above_hull_meV_per_atom": 0, "band_gap_eV": 1.54, "gap_is_direct": true, "least_direct_gap_eV": 1.54, "density_g_per_cm3": 9.55, "volume_Å3_per_atom": 15.98, "magnetic_order": "antiferromagnetic", "kind_of_order_is_decided_in_this_method": true, "net_moment_μB_per_formula_unit": 0.0, "band_gap_with_spin_orbit_eV": 1.42, "dimensions_of_bonding": 3, "is_polar": false, "nearest_neighbours_Å": {"Pu–F": 2.37, "Pu–Se": 3.14}, "neighbours": {"Pu": "7 F (1 at 2.37, 3 at 2.39 and 3 at 2.63 Å) and 3 Se at 3.14 Å", "Se": "6 Pu at 3.14 Å", "F1": "4 Pu (1 at 2.37 and 3 at 2.63 Å)", "F2": "3 Pu at 2.39 Å"}, "lowest_mixture_of_other_formulas": [{"formula": "PuF3", "space_group": "P6_3cm", "share_of_atoms": 0.762, "formation_energy_eV_per_atom": -4.229, "structure_is_by_analogy": true}, {"formula": "Pu2Se3", "space_group": "Pnma", "share_of_atoms": 0.238, "formation_energy_eV_per_atom": -1.961, "structure_is_from": "the Materials Project"}], "energy_above_that_mixture_meV_per_atom": -4}, "notes_on_the_results": {"notes": ["Through its 3 Se and 7 F, Pu shares faces with 6 Pu, edges with 6 Pu, and corners with 3 Pu.", "The relaxed crystal is itself among the listed phases, one built by analogy with a form of Ce₂SeF₄.", "Occupations of the f shells' natural orbitals, out of 1 for each spin, with U = 1 eV on Pu: Pu, majority 0.99 × 5, 0.05, 0.03 and minority 0.04, 0.02 × 5, 0.01. These 5f orbitals are found without spin–orbit coupling, which would mix them, so the real states are combinations of them.", "The electrons with a U may settle in several states, and this is the lowest that a search found in this cell."]}, "run_times": {"relaxation_and_ground_state": ["The learned potential PET-OMat, first guess at the structure, which DFT may not use (7 atoms): 9 s on 4 vCPUs (AMD EPYC).", "r²SCAN+U single point, 18 runs (spin-polarised): from 15 s (14 atoms, 25 k-points, light settings) to 5.4 min (7 atoms, 100 k-points) on 4 vCPUs (Intel Xeon), summing to 22 min.", "r²SCAN+U search for the lowest filling of the orbitals, 2 runs (spin-polarised, light settings): 11 s (14 atoms, 16 k-points) and 2.8 min (7 atoms, 25 k-points) on 4 vCPUs (Intel Xeon).", "r²SCAN+U relaxation (7 atoms, 100 k-points, spin-polarised, 7 steps): 2.1 min on 4 vCPUs (Intel Xeon).", "r²SCAN+U single point with band energies, 2 runs (14 atoms, 196 k-points, spin-polarised): 14 s (bands at 8 k-points) and 26 s (bands at 41 k-points) on 16 vCPUs (Intel Xeon).", "r²SCAN+U single point with band energies (14 atoms, 25 k-points, bands at 6 k-points, spin-polarised): 41 s on 4 vCPUs (Intel Xeon).", "r²SCAN+U+SOC single point with band energies (14 atoms, 25 k-points, bands at 6 k-points): 4.8 min on 4 vCPUs (Intel Xeon).", "r²SCAN+U+SOC single point with band energies (14 atoms, 25 k-points, with a search for the band edges over many further k-points): 3.0 min on 16 vCPUs (Intel Xeon).", "Together these used 3.2 vCPU-hours."]}}